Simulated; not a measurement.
{"formula": "TiNiPtAl", "space_group": "F-43m", "property": "Bader charges", "method": {"name": "r²SCAN, with Bader's analysis of the density", "program": "our DFT code", "known_error": "In our tests on over 100 crystals, our DFT code's and VASP's mean charges of an element differed by 0.01 e in the median, and by about 0.3 e at most, in perchlorates, where our DFT code's match a calculation with all the electrons."}, "notes": ["A Bader charge is not an oxidation state: in a salt it's usually smaller, and in an alloy it also counts how the atoms share the space.", "Our own script averages the atoms' charges, and gives any maximum of the density on a bond between two like atoms of a non-metal or metalloid to those atoms.", "Electrons between the atoms, as in an electride, count as an atom's unless the density has a maximum there.", "The values leave out spin–orbit coupling."], "structure": {"cell": {"a": 6.06}, "sites": [["Ti", "4a", 0, 0, 0], ["Ni", "4c", 0.25, 0.25, 0.25], ["Pt", "4d", 0.75, 0.75, 0.75], ["Al", "4b", 0.5, 0.5, 0.5]], "relaxed_in": "r²SCAN", "starting_structure": "a calculated one from the Open Quantum Materials Database"}, "values": {"mean_charges_e": {"Ti": 1.53, "Ni": -0.78, "Pt": -2.57, "Al": 1.82}, "mean_basin_volumes_Å3": {"Ti": 9.2, "Ni": 14.8, "Pt": 25.1, "Al": 6.5}}, "ground_state": {"method": "r²SCAN", "program": "our DFT code", "energy_above_hull_meV_per_atom": 7, "magnetic_order": "none"}, "run_times": {"this_property": ["Our DFT code, r²SCAN single point with Bader charges (4 atoms, 16×16×16 k-mesh): 17 s on 4 vCPUs (AMD EPYC)."]}}